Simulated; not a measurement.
{"formula": "PbAl(OH)2F3", "space_group": "P-1", "property": "orbital make-up of the electronic states", "method": {"name": "r²SCAN+rVV10, with Löwdin's projections of the states", "program": "our DFT code", "known_error": "In our tests on 61 crystals, our DFT code and VASP agreed within 0.05 eV on a centre and 1 point on a share nine times in ten, but another choice of orbitals often changes a share by 10 to 60% of itself, and typically moves a centre by 0.1 eV, or by 0.3 for an early metal's d and 0.7 for a metal's p."}, "notes": ["Our DFT code projects the states on free atoms' orbitals, made orthogonal by Löwdin's method, and our own script averages over energy, so counts and shares are approximate.", "A shell's centre is the mean energy of the middle 80% of its filled states, over all its element's atoms, and its marks are the means around their 10% and 90% points. Its count includes its share of the bonds, so a formally empty shell has one too.", "What a shell has below the lowest energy that is counted, as in the 2s bands of N, O and F, is left out, so its count can be short.", "Energies are from the valence-band top, and states are counted down to −12 eV, or −17 for Pb 6s. A shell may have gaps between its marks, so its centre is a mean and needn't be a level. Weight in a distant band can pull a mark far out, and the centre too.", "The shares of the highest filled and the lowest empty state are means over any states that are degenerate with them. Those within 0.3 eV can differ, since a flatter band nearby can outweigh that state.", "The rest of the states lies in shells that aren't named, such as most elements' outer s, or in no orbital, as between the atoms.", "These states are calculated without spin–orbit coupling, which would split Pb 6p.", "The remaining notes are on the crystal's structure and ground state.", "The gap in r²SCAN+rVV10 is typically 20 to 30% too narrow, by our tests.", "With spin–orbit coupling a gap in r²SCAN+rVV10 is usually too narrow, so it needn't be nearer the real one than the gap without."], "values": {"filled_shells": {"Pb 6s": {"electrons_per_atom": 1.9, "centre_eV": -4.59, "lower_mark_eV": -7.0, "upper_mark_eV": -0.3}, "Pb 6p": {"electrons_per_atom": 0.8, "centre_eV": -3.06, "lower_mark_eV": -5.1, "upper_mark_eV": -0.6}, "Al 3p": {"electrons_per_atom": 0.6, "centre_eV": -4.71, "lower_mark_eV": -7.1, "upper_mark_eV": -2.6}, "O 2p": {"electrons_per_atom": 5.1, "centre_eV": -3.12, "lower_mark_eV": -6.8, "upper_mark_eV": -0.9}, "H 1s": {"electrons_per_atom": 0.3, "centre_eV": -6.16, "lower_mark_eV": -7.6, "upper_mark_eV": -3.8}, "F 2p": {"electrons_per_atom": 5.7, "centre_eV": -3.28, "lower_mark_eV": -5.3, "upper_mark_eV": -1.9}}, "shares_within_0.3_eV_of_the_valence_band_top_percent": {"O 2p": 48, "Pb 6s": 26, "F 2p": 18, "Pb 6p": 7, "the rest": 1}, "shares_within_0.3_eV_of_the_conduction_band_bottom_percent": {"Pb 6p": 75, "Al 3p": 6, "F 2p": 6, "O 2p": 2, "Pb 6s": 1, "the rest": 10}, "shares_of_the_highest_filled_state_percent": {"O 2p": 43, "Pb 6s": 28, "F 2p": 22, "Pb 6p": 6, "the rest": 1}, "shares_of_the_lowest_empty_state_percent": {"Pb 6p": 73, "Al 3p": 9, "F 2p": 5, "O 2p": 2, "Pb 6s": 1, "the rest": 11}}, "structure": {"cell": {"a": 5.047, "b": 6.154, "c": 6.784, "alpha": 104.53, "beta": 90.45, "gamma": 107.56}, "sites": [["Pb", "2i", 0.2034, 0.3164, 0.1913], ["Al", "2i", 0.1622, 0.1884, 0.6726], ["O", "2i", 0.0975, 0.8573, 0.5501], ["O", "2i", 0.0996, 0.8962, 0.1417], ["H", "2i", 0.2668, 0.8116, 0.5286], ["H", "2i", 0.2735, 0.8576, 0.1434], ["F", "2i", 0.2016, 0.4966, 0.773], ["F", "2i", 0.4233, 0.2002, 0.8625], ["F", "2i", 0.4388, 0.259, 0.5071]], "relaxed_in": "r²SCAN+rVV10", "starting_structure": "a measured one from the Crystallography Open Database"}, "ground_state": {"method": "r²SCAN+rVV10", "program": "our DFT code", "energy_above_hull_meV_per_atom": 0, "magnetic_order": "none"}, "run_times": {"this_property": ["Our DFT code, r²SCAN+rVV10 single point with density of states (18 atoms, 120 k-points, 1,080-point k-mesh for the density of states): 38 s on 16 vCPUs (AMD EPYC)."]}}